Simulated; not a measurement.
{"formula": "YPt7Ge2", "space_group": "I4/mmm", "property": "plasma frequency and Fermi velocity", "method": {"name": "r²SCAN", "program": "The DFT code and BoltzTraP2 26.3.1", "known_error": "In our tests on 28 metals, its plasma frequencies missed the measured ones by 13% in the median and were mostly too high, most of all in the magnets Fe and FeSn, at 1.7 and 2.6 times the measured."}, "notes": ["BoltzTraP2 interpolated the bands from 302 irreducible k-points. The sums over the Fermi surface are at 300 K, without spin–orbit coupling. The plasma frequency is Drude's, unscreened. All electrons are taken to have one mean free path λ, which isn't calculated. Correlations that make electrons heavier are left out."], "values": {"plasma_frequency_eV": 4.26, "rms_fermi_velocity_1e5_m_per_s": 6.59, "resistivity_times_mean_free_path_1e-16_ohm_m2": 19.4, "lowest_plasma_frequency_eV": 3.75, "highest_plasma_frequency_eV": 4.49, "resistivity_times_mean_free_path_along_best_axis_1e-16_ohm_m2": 17.5, "resistivity_times_mean_free_path_along_worst_axis_1e-16_ohm_m2": 24.7}, "structure": {"cell": {"a": 4.06, "c": 20.427}, "sites": [["Y", "2a", 0, 0, 0], ["Pt", "2b", 0, 0, 0.5], ["Pt", "4d", 0, 0.5, 0.25], ["Pt", "8g", 0, 0.5, 0.1035], ["Ge", "4e", 0, 0, 0.3249]], "relaxed_in": "r²SCAN", "starting_structure": "a calculated one from the Alexandria database"}, "ground_state": {"method": "r²SCAN", "program": "dft", "energy_above_hull_meV_per_atom": 10, "magnetic_order": "none"}, "notes_on_the_results": {"notes": ["The plasma frequency is 4.49 eV in the ab plane and 3.75 along c, with a root mean square of 4.26. On their own k-mesh, these sums have 0.27 states per eV and atom at the Fermi level.", "The resistivity times λ is 17.5 × 10⁻¹⁶ Ω m² in the ab plane and 24.7 along c, with a harmonic mean of 19.4."]}, "run_times": {"this_property": ["r²SCAN single point with band energies (10 atoms, 256 k-points, bands at 60 k-points): 16 s on 4 vCPUs (AMD EPYC).", "r²SCAN single point with band energies, 4 runs (10 atoms, 256 k-points): from 11 s (bands at 157 k-points) to 20 s (bands at 320 k-points) on 16 vCPUs (AMD EPYC), summing to 61 s.", "BoltzTraP2, band interpolation and Boltzmann transport, 3 runs (10 atoms, 7 bands): from 9 s (302 irreducible k-points) to 13 s (157 irreducible k-points) on 4 vCPUs (AMD EPYC), summing to 32 s.", "Together these used 19 vCPU-minutes."]}}